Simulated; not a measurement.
{"formula": "MoFe4Ni", "space_group": "F-43m", "property": "relaxed structure and formation energy", "method": {"name": "r²SCAN", "program": "dft", "known_error": "On magnetic metals in our tests, it missed measured formation enthalpies by 0.08 eV per atom and volumes by 2% on average. Its competing phases and elements may have used any of our builds. Put on one zero, their energies agreed within 0.13 meV per atom in nine of ten, but about one magnetic run in fifty ended in another state."}, "notes": ["A learned potential took the relaxation's first steps, and DFT finished it. No distortion of lower symmetry was looked for, except any that an order of spins or orbitals brings, so the crystal may be unstable against one.", "The hull is built from a list of measured and predicted phases of these elements, in the same method. Most of those were relaxed by a learned potential and then loosely by DFT, which in a few left the potential's cell as it was.", "In our tests the cohesive energies of 22 transition metals missed by 0.4 eV per atom on average, and a compound carries its elements' errors in proportion.", "The states at the Fermi level are averaged over about 0.1 eV.", "The formation energy is relative to bcc Mo, ferromagnetic bcc Fe and ferromagnetic fcc Ni.", "Our list of phases has no other structure of this formula, so none was compared.", "r²SCAN puts the magnetic metals Cr, Fe and Co too low in energy beside many of their compounds, so one that has been made can seem unstable, most of all where that element is among its competing phases. In our tests, the formation energies of CoSb, Co₂P, Zr₂Co, HfCo₂, FeGe, FeSi and Cr₃Si lay about 0.1 to 0.2 eV per atom above measured ones, but those of Pt's alloys with Cr or Fe (CrPt₃, FePt, FePt₃ and Fe₃Pt) lay about as far below.", "r²SCAN can give a metal moments that are too large, or that the real one lacks, and can choose the wrong order."], "values": {"formation_energy_eV_per_atom": 0.186, "energy_above_hull_meV_per_atom": 235, "cohesive_energy_eV_per_atom": 4.64, "band_gap_eV": 0.0, "states_at_fermi_level_per_eV_per_atom": 0.79, "unenhanced_sommerfeld_coefficient_mJ_per_K2_per_mol_of_atoms": 1.87, "density_g_per_cm3": 8.67, "volume_Å3_per_atom": 12.07, "magnetic_order": "ferrimagnetic", "kind_of_order_is_decided_in_this_method": true, "net_moment_μB_per_formula_unit": 7.83, "dimensions_of_bonding": 3, "is_polar": false, "nearest_neighbours_Å": {"Fe–Fe": 2.34, "Fe–Ni": 2.74, "Mo–Fe": 2.74}, "neighbours": {"Mo": "12 Fe at 2.74 Å and 4 Ni at 2.86 Å", "Fe": "6 Fe at 2.34 Å, 3 Mo at 2.74 Å and 3 Ni at 2.74 Å [icosahedron]", "Ni": "12 Fe at 2.74 Å and 4 Mo at 2.86 Å"}, "lowest_mixture_of_other_formulas": [{"formula": "Fe8Ni", "space_group": "I4/mmm", "share_of_atoms": 0.643, "formation_energy_eV_per_atom": -0.044, "structure_is_from": "Alexandria"}, {"formula": "FeNi", "space_group": "P4/mmm", "share_of_atoms": 0.191, "formation_energy_eV_per_atom": -0.105, "structure_is_from": "the Materials Project"}, {"formula": "Mo", "share_of_atoms": 0.167}], "energy_above_that_mixture_meV_per_atom": 235}, "structure": {"cell": {"a": 6.616}, "sites": [["Mo", "4a", 0, 0, 0], ["Fe", "16e", 0.625, 0.625, 0.625], ["Ni", "4c", 0.25, 0.25, 0.25]], "relaxed_in": "r²SCAN", "before_relaxation": {"source": "a calculated one from the Alexandria database", "space_group": "F-43m", "cell": {"a": 6.58}, "sites": [["Mo", "4a", 0, 0, 0], ["Fe", "16e", 0.6241, 0.6241, 0.6241], ["Ni", "4c", 0.25, 0.25, 0.25]]}}, "run_times": {"relaxation_and_ground_state": ["The learned potential PET-OMat, first guess at the structure, which DFT may not use (6 atoms): 12 s on 4 vCPUs (AMD EPYC).", "r²SCAN single point, 3 runs (6 atoms, spin-polarised): from 9 s (5×5×5 k-mesh) to 23 s (432 k-points, light settings) on 4 vCPUs (AMD EPYC), summing to 50 s.", "r²SCAN relaxation (6 atoms, 8×8×8 k-mesh, spin-polarised, 8 steps): 21 s on 4 vCPUs (AMD EPYC).", "r²SCAN relaxation (12 atoms, 256 k-points, spin-polarised, 6 steps): 34 s on 16 vCPUs (AMD EPYC).", "r²SCAN single point, 17 runs: from 5 s (6 atoms, 432 k-points, light settings) to 40 s (6 atoms, 432 k-points, spin-polarised, light settings) on 4 vCPUs (AMD EPYC), summing to 4.6 min.", "r²SCAN single point, 2 runs (12 atoms, spin-polarised): 13 s (216 k-points, light settings) and 37 s (640 k-points) on 16 vCPUs (AMD EPYC).", "r²SCAN single point with band energies (6 atoms, 11×11×11 k-mesh, bands at 108 k-points, spin-polarised): 25 s on 4 vCPUs (AMD EPYC).", "Together these used 48 vCPU-minutes."]}}